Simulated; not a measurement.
{"series": "Binding of L, with a charge of −4, to give Zn(II) with 1 × L, at a net charge of −2", "what_changes": "the ligand L", "about": "These values are gathered from the members' own records, and the series may have further members that aren't given here. A pair of members is compared in the methods that have both. The methods disagree on it if two put it in opposite orders, each by more than any stated margin, and it's otherwise too close to tell if one is within that margin. Signs are counted likewise. A percentage is null where the mean size is within the margin. Agreement between methods doesn't show that they're right.", "quantities": [{"quantity": "log₁₀ K of binding, with 12 outer waters", "methods_and_checks": ["Single points in def2-TZVPD and SMD water, with any CCSD(T) in a local approximation (DLPNO) and near its basis limit, on B3LYP-D4's structures and vibrations of the lowest forms that a learned potential proposed, at 25 °C. Any CCSD(T) has ωB97M-V's outer waters. All methods share their arrangements, which scatter by about 6 kJ/mol a solute, so small differences between members may be chance. Against 553 binding constants that were measured, or follow from measured constants, ωB97M-V's values with 12 outer waters were 2.5 powers of ten off on average (50% of their mean size), with a mean error of +1.8. The other methods' average misses were: PBE0-D3(BJ) 3.3, r²SCAN-D4 2.9, CCSD(T) 2.5 (on 131). Between like-charged cases that differ only in the ion or the ligand, the 2741 changes were off by 67% of their measured mean size, and 92% of the 1754 of a power of ten or more had the right sign. Within one oxidation state, the 2708 changes were off by 67% of their measured mean size, and 92% of the 1736 of a power of ten or more had the right sign. The check of ωB97M-V, whose marks were 2 powers of ten, 50% and 85%, was missed."], "members": [{"member": "1-hydroxyethane-1,1-diphosphonate, as C₂H₄O₇P₂⁴⁻", "note": "[Zn(H₂O)₆]²⁺ + C₂H₄O₇P₂⁴⁻ ⇌ [Zn(C₂H₄O₇P₂)(H₂O)₄]²⁻ + 2 H₂O.", "ωB97M-V": 16.5, "PBE0-D3(BJ)": 16.9, "r²SCAN-D4": 16.7}, {"member": "ethylenediaminetetraacetate, as C₁₀H₁₂N₂O₈⁴⁻", "note": "[Zn(H₂O)₆]²⁺ + C₁₀H₁₂N₂O₈⁴⁻ ⇌ [Zn(C₁₀H₁₂N₂O₈)]²⁻ + 6 H₂O.", "ωB97M-V": 30.1, "PBE0-D3(BJ)": 33.9, "r²SCAN-D4": 31.8}, {"member": "pyrophosphate, as P₂O₇⁴⁻", "note": "[Zn(H₂O)₆]²⁺ + P₂O₇⁴⁻ ⇌ [Zn(P₂O₇)(H₂O)₄]²⁻ + 2 H₂O.", "ωB97M-V": 12.4, "PBE0-D3(BJ)": 13.2, "r²SCAN-D4": 12.4}], "agreement": {"margin": 0.5, "all methods": {"on_each_member's_sign": {"agree": 3, "disagree": 0}, "on_each_pair's_order": {"agree": 3, "disagree": 0}}, "PBE0-D3(BJ) against ωB97M-V": {"on_each_member's_sign": {"agree": 3, "disagree": 0}, "on_each_pair's_order": {"agree": 3, "disagree": 0}, "mean_difference": 1.67, "mean_absolute_difference_as_percent_of_the_mean_size": 8.5, "mean_absolute_difference_in_changes_between_members_as_percent_of_their_mean_size": 19.2}, "r²SCAN-D4 against ωB97M-V": {"on_each_member's_sign": {"agree": 3, "disagree": 0}, "on_each_pair's_order": {"agree": 3, "disagree": 0}, "mean_difference": 0.633, "mean_absolute_difference_as_percent_of_the_mean_size": 3.2, "mean_absolute_difference_in_changes_between_members_as_percent_of_their_mean_size": 9.6}}}, {"quantity": "log₁₀ K of binding, with no outer waters", "methods_and_checks": ["Single points in def2-TZVPD and SMD water, with any CCSD(T) in a local approximation (DLPNO) and near its basis limit, on B3LYP-D4's structures and vibrations of the lowest forms that a learned potential proposed, at 25 °C. Each species' form was chosen by ωB97M-V, allowing for outer waters, and so needn't be its lowest without them, or in another method. Against 553 binding constants that were measured, or follow from measured constants, ωB97M-V's values with no outer waters were 9.3 powers of ten off on average (185% of their mean size), with a mean error of +9.3. The other methods' average misses were: PBE0-D3(BJ) 10.0, r²SCAN-D4 10.1, LC-ωPBE-D3(BJ) 10.4, CCSD(T) 9.1 (on 188). Between like-charged cases that differ only in the ion or the ligand, the 2741 changes were off by 121% of their measured mean size, and 93% of the 1754 of a power of ten or more had the right sign. Within one oxidation state, the 2708 changes were off by 120% of their measured mean size, and 93% of the 1736 of a power of ten or more had the right sign. The check of ωB97M-V, whose marks were 2 powers of ten, 50% and 85%, was missed."], "members": [{"member": "1-hydroxyethane-1,1-diphosphonate, as C₂H₄O₇P₂⁴⁻", "note": "[Zn(H₂O)₆]²⁺ + C₂H₄O₇P₂⁴⁻ ⇌ [Zn(C₂H₄O₇P₂)(H₂O)₃]²⁻ + 3 H₂O.", "ωB97M-V": 27.8, "PBE0-D3(BJ)": 30.3, "r²SCAN-D4": 29.1, "LC-ωPBE-D3(BJ)": 30.2}, {"member": "ethylenediaminetetraacetate, as C₁₀H₁₂N₂O₈⁴⁻", "note": "[Zn(H₂O)₆]²⁺ + C₁₀H₁₂N₂O₈⁴⁻ ⇌ [Zn(C₁₀H₁₂N₂O₈)]²⁻ + 6 H₂O.", "ωB97M-V": 45.2, "PBE0-D3(BJ)": 45.8, "r²SCAN-D4": 44.2, "LC-ωPBE-D3(BJ)": 49.4}, {"member": "pyrophosphate, as P₂O₇⁴⁻", "note": "[Zn(H₂O)₆]²⁺ + P₂O₇⁴⁻ ⇌ [Zn(P₂O₇)(H₂O)₄]²⁻ + 2 H₂O.", "ωB97M-V": 27.2, "PBE0-D3(BJ)": 28.5, "r²SCAN-D4": 28.8, "LC-ωPBE-D3(BJ)": 28.2}], "agreement": {"margin": 0.5, "all methods": {"on_each_member's_sign": {"agree": 3, "disagree": 0}, "on_each_pair's_order": {"agree": 2, "disagree": 0, "too_close_to_tell": 1}}, "PBE0-D3(BJ) against ωB97M-V": {"on_each_member's_sign": {"agree": 3, "disagree": 0}, "on_each_pair's_order": {"agree": 3, "disagree": 0}, "mean_difference": 1.47, "mean_absolute_difference_as_percent_of_the_mean_size": 4.4, "mean_absolute_difference_in_changes_between_members_as_percent_of_their_mean_size": 10.6}, "r²SCAN-D4 against ωB97M-V": {"on_each_member's_sign": {"agree": 3, "disagree": 0}, "on_each_pair's_order": {"agree": 2, "disagree": 0, "too_close_to_tell": 1}, "mean_difference": 0.633, "mean_absolute_difference_as_percent_of_the_mean_size": 3.9, "mean_absolute_difference_in_changes_between_members_as_percent_of_their_mean_size": 14.4}, "LC-ωPBE-D3(BJ) against ωB97M-V": {"on_each_member's_sign": {"agree": 3, "disagree": 0}, "on_each_pair's_order": {"agree": 3, "disagree": 0}, "mean_difference": 2.53, "mean_absolute_difference_as_percent_of_the_mean_size": 7.6, "mean_absolute_difference_in_changes_between_members_as_percent_of_their_mean_size": 17.8}}}, {"quantity": "the product's shortest bond from the centre to that ligand, in Å", "methods_and_checks": ["B3LYP-D4 in C-PCM water, with no outer waters. Each species' form was chosen by ωB97M-V, allowing for outer waters, and so needn't be its lowest without them, or in another method."], "members": [{"member": "1-hydroxyethane-1,1-diphosphonate, as C₂H₄O₇P₂⁴⁻", "note": "In [Zn(C₂H₄O₇P₂)(H₂O)₃]²⁻.", "B3LYP-D4": 1.993}, {"member": "ethylenediaminetetraacetate, as C₁₀H₁₂N₂O₈⁴⁻", "note": "In [Zn(C₁₀H₁₂N₂O₈)]²⁻.", "B3LYP-D4": 2.083}, {"member": "pyrophosphate, as P₂O₇⁴⁻", "note": "In [Zn(P₂O₇)(H₂O)₄]²⁻.", "B3LYP-D4": 2.051}]}]}